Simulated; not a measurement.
{"formula": "AcHAt2", "space_group": "R3m", "property": "electric field gradients and quadrupole couplings", "method": {"name": "r²SCAN+rVV10", "program": "dft", "known_error": "In our tests on 74 crystals, 83 quadrupole couplings of various elements lay typically 10% from the measured ones, and within 25% four times in five, though small ones can be far off."}, "notes": ["The gradients are for atoms at rest. Vzz is the tensor's principal value of largest size. A coupling is the size of eQVzz/h, for the isotope's tabulated quadrupole moment Q (Stone, IAEA, INDC(NDS)-0833, 2021). A site's number counts its element's sites in the structure's order.", "Spin–orbit coupling is left out, which can move the gradients at and beside At. In our tests it moved some heavy elements' by next to nothing, and Bi's in Bi₂Se₃ by over half.", "We haven't compared a gradient at Ac, At1 and At2 with measurement, so the known error doesn't cover it.", "Our tests had no ²H.", "The remaining notes are on the crystal's structure and ground state.", "Nearly all the compounds of At from which the hull is built are copies of like elements' compounds, so a missing competing phase is likelier than usual.", "Spin–orbit coupling, left out unless a result names it, is strong in At. In our r²SCAN tests it raised four astatides' formation energies by 0.2 eV per At atom, lowered KAtF₄'s by as much, and narrowed the astatides' gaps by up to 0.9 eV.", "The gap in r²SCAN+rVV10 is typically 20 to 30% too narrow, by our tests.", "With spin–orbit coupling a gap in r²SCAN+rVV10 is usually too narrow, so it needn't be nearer the real one than the gap without."], "values": {"sites": {"Ac": {"Vzz_1e21_V_per_m2": 13.0, "asymmetry": 0.0}, "H": {"Vzz_1e21_V_per_m2": -0.31, "asymmetry": 0.0, "Vzz_axis": "along c", "isotope": "2H", "quadrupole_coupling_size_MHz": 0.021, "highest_NQR_line_MHz": 0.016}, "At1": {"Vzz_1e21_V_per_m2": 20.7, "asymmetry": 0.0}, "At2": {"Vzz_1e21_V_per_m2": 20.3, "asymmetry": 0.0}}}, "structure": {"cell": {"a": 4.409, "c": 24.4}, "sites": [["Ac", "3a", 0, 0, 0], ["H", "3a", 0, 0, 0.3333], ["At", "3a", 0, 0, 0.5705], ["At", "3a", 0, 0, 0.7628]], "relaxed_in": "r²SCAN+rVV10", "starting_structure": "a guess, made by putting other elements into another crystal's structure, with its cell estimated from like compounds, by learned potentials and a fit to DFT's volumes"}, "ground_state": {"method": "r²SCAN+rVV10", "program": "dft", "energy_above_hull_meV_per_atom": 0, "magnetic_order": "none"}, "run_times": {"this_property": ["r²SCAN+rVV10 single point with electric field gradients (4 atoms, 338 k-points): 28 s on 4 vCPUs (Intel Xeon)."]}}